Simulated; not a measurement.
{"formula": "BaSr3Ag", "space_group": "Cm", "property": "magnetic moments under pressure", "method": {"name": "r²SCAN, from cells of slightly less and more volume with the shape and atoms relaxed, at 0 K", "program": "dft", "known_error": "In our tests of r²SCAN on three strongly magnetic metals, the net moment's fall with pressure was within 12% of the measured one in two of them, but three times too small in YFe₂, and in 29 crystals whose d ln m/d ln V was 1 or more, another meta-GGA found no magnetic order in half, and typically differed by a factor of two in the rest."}, "notes": ["The remaining notes are on the crystal's structure and ground state.", "r²SCAN can give a metal moments that are too large, or that the real one lacks, and can choose the wrong order."], "caution": "Some of these results are doubtful; see the notes after them.", "values": {"log_moment_slope_with_log_volume": null, "hydrostatic_bulk_modulus_GPa": null}, "structure": {"cell": {"a": 14.612, "b": 4.476, "c": 16.138, "beta": 114.39}, "sites": [["Ba", "2a", 0, 0, 0], ["Ba", "2a", 0.1133, 0, 0.2781], ["Sr", "2a", -0.0066, 0, 0.6413], ["Sr", "2a", 0.3299, 0, 0.7508], ["Sr", "2a", 0.3251, 0, 0.1301], ["Sr", "2a", 0.6657, 0, 0.5187], ["Sr", "2a", 0.6719, 0, 0.8828], ["Sr", "2a", 0.8741, 0, 0.3721], ["Ag", "2a", 0.3268, 0, 0.5092], ["Ag", "2a", 0.6739, 0, 0.1482]], "relaxed_in": "r²SCAN", "starting_structure": "a calculated one from the Alexandria database"}, "ground_state": {"method": "r²SCAN", "program": "dft", "energy_above_hull_meV_per_atom": 8, "magnetic_order": "ferromagnetic", "kind_of_order_is_decided_in_this_method": false}, "notes_on_the_results": {"notes": ["Under pressure the cell's shape doesn't follow smoothly, so the numbers that follow may be far off, and don't count as results. With 2% less and more volume (steps of 0.02 in ln V), and the shape and atoms relaxed, in the same magnetic order, the pressure changes by +0.28 and −0.26 GPa, which is a bulk modulus of 13.4 GPa. Each 1% of volume changes a by 0.29%, b by 0.24% and c by 0.53%, and the angles too. The integral of the spin density's size, which is 0.38 μB per atom, changes by −0.06% when squeezed and by −0.03% when stretched, so d ln m/d ln V is 0.01. The net moment changes by 0.000 and +0.001 μB per formula unit.", "Its elastic constants didn't settle whether the structure is mechanically stable, and these results are for it with its symmetry kept.", "The remaining notes are on the crystal's structure and ground state.", "The crystal's relaxation moved far from the starting structure.", "The magnetic order is undecided, since no order with opposed spins was tried."]}, "run_times": {"this_property": ["r²SCAN relaxation in a fixed cell, 9 runs (10 atoms, 225 k-points, spin-polarised): from 5.1 min (3 steps) to 8.5 min (4 steps) on 16 vCPUs, summing to 57 min."]}}